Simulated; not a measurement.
{"formula": "C5H3CdN5O2", "space_group": "P2_1/c", "property": "one free layer's structure and bands, and the energy to peel it off the crystal", "method": {"name": "r²SCAN+rVV10, with HSE06 for the gap that is marked so", "program": "dft", "known_error": "In our tests its exfoliation energies lay within the wide scatter of measurements for three crystals and 35% under the one measurement for a fourth, the gaps of 11 monolayers were on average a fifth narrower than tunnelling spectra give on a substrate (which itself narrows them), and the ionisation energies of three dichalcogenides were within 0.15 eV of the usual values on a substrate, so that with the narrow gaps their affinities came out 0.4 to 0.6 eV too large, while wide-gap BN's ionisation energy was 1.5 eV too small. Those tests were all without HSE06."}, "notes": ["Energies are for each Å² that the layer has in the crystal.", "The layer's values leave out spin–orbit coupling.", "The shortest contact between the crystal's layers is N–H.", "The layer was relaxed with about 14 Å of vacuum between its images, keeping its symmetry, and wasn't tested for distortions or unstable vibrations. Its cell is converged to about 0.3% by its stress, with any steps made between relaxations in fixed cells.", "The space group and the ground state are the bulk crystal's, as are the sizes of the errors in the later notes, though their warnings about the method hold for the layer too.", "The remaining notes are on the crystal's structure and ground state.", "r²SCAN makes azides too stable beside N₂. So an azide can seem stable though the real one would release energy by giving off N₂.", "The gap in r²SCAN+rVV10 is typically 20 to 30% too narrow, by our tests."], "caution": "Some of these results are doubtful; see the notes after them.", "values": {"exfoliation_energy_meV_per_Å2": 16.4, "exfoliation_energy_meV_per_atom": 17, "layer_band_gap_eV": 2.5, "layer_gap_is_direct": true, "layer_valence_top_at": "Γ", "layer_conduction_bottom_at": "Γ", "layer_band_gap_hse06_eV": 3.44, "layer_ionisation_energy_eV": 5.96, "layer_electron_affinity_eV": 3.46, "layer_magnetic_order": "none", "layer_thickness_between_outermost_nuclei_Å": 12.49, "layer_strain_when_freed_percent": {"least": -3.2, "greatest": -1.5}, "layer_spacing_in_the_crystal_Å": 11.36, "shortest_contact_between_layers_Å": 2.27}, "structure": {"free_layer": {"layer_group_in_its_standard_setting": "p2_1/b11", "cell": {"a": 6.367, "b": 9.698, "gamma": 90.0}, "columns": ["element", "x", "y", "height_Å"], "atoms": [["Cd", 0.3546, 0.1309, -0.994], ["Cd", 0.8546, 0.3691, -0.994], ["Cd", 0.1454, 0.6309, 0.994], ["Cd", 0.6454, 0.8691, 0.994], ["C", 0.3848, 0.9367, -5.219], ["C", 0.8848, 0.5633, -5.219], ["C", 0.409, 0.0295, -4.167], ["C", 0.909, 0.4705, -4.167], ["C", 0.311, 0.7653, -3.756], ["C", 0.811, 0.7347, -3.756], ["C", 0.3324, 0.8571, -2.694], ["C", 0.8324, 0.6429, -2.694], ["C", 0.305, 0.8122, -1.268], ["C", 0.805, 0.6878, -1.268], ["C", 0.195, 0.3122, 1.268], ["C", 0.695, 0.1878, 1.268], ["C", 0.1676, 0.3571, 2.694], ["C", 0.6676, 0.1429, 2.694], ["C", 0.189, 0.2653, 3.756], ["C", 0.689, 0.2347, 3.756], ["C", 0.091, 0.5295, 4.167], ["C", 0.591, 0.9705, 4.167], ["C", 0.1152, 0.4367, 5.219], ["C", 0.6152, 0.0633, 5.219], ["O", 0.2598, 0.688, -1.08], ["O", 0.7598, 0.812, -1.08], ["O", 0.3299, 0.901, -0.35], ["O", 0.8299, 0.599, -0.35], ["O", 0.1701, 0.401, 0.35], ["O", 0.6701, 0.099, 0.35], ["O", 0.2402, 0.188, 1.08], ["O", 0.7402, 0.312, 1.08], ["N", 0.3363, 0.805, -5.021], ["N", 0.8363, 0.695, -5.021], ["N", 0.3902, 0.4223, -3.764], ["N", 0.8902, 0.0777, -3.764], ["N", 0.3828, 0.9889, -2.91], ["N", 0.8828, 0.5111, -2.91], ["N", 0.4598, 0.3662, -2.854], ["N", 0.9598, 0.1338, -2.854], ["N", 0.0358, 0.1933, -1.916], ["N", 0.5358, 0.3067, -1.916], ["N", 0.4642, 0.6933, 1.916], ["N", 0.9642, 0.8067, 1.916], ["N", 0.0402, 0.8662, 2.854], ["N", 0.5402, 0.6338, 2.854], ["N", 0.1172, 0.4889, 2.91], ["N", 0.6172, 0.0111, 2.91], ["N", 0.1098, 0.9223, 3.764], ["N", 0.6098, 0.5777, 3.764], ["N", 0.1637, 0.305, 5.021], ["N", 0.6637, 0.195, 5.021], ["H", 0.4062, 0.9702, -6.244], ["H", 0.9062, 0.5298, -6.244], ["H", 0.4502, 0.1365, -4.337], ["H", 0.9502, 0.3635, -4.337], ["H", 0.2767, 0.6574, -3.571], ["H", 0.7767, 0.8426, -3.571], ["H", 0.2233, 0.1574, 3.571], ["H", 0.7233, 0.3426, 3.571], ["H", 0.0498, 0.6365, 4.337], ["H", 0.5498, 0.8635, 4.337], ["H", 0.0938, 0.4702, 6.244], ["H", 0.5938, 0.0298, 6.244]], "relaxed_in": "r²SCAN+rVV10"}, "bulk_crystal": {"cell": {"a": 11.519, "b": 10.016, "c": 6.467, "beta": 99.39}, "sites": [["Cd", "4e", 0.0823, 0.1348, 0.1465], ["C", "4e", 0.1104, 0.6676, 0.7584], ["C", "4e", 0.235, 0.6237, 0.7553], ["C", "4e", 0.3302, 0.7091, 0.815], ["C", "4e", 0.3612, 0.0408, 0.1885], ["C", "4e", 0.4555, 0.5448, 0.7515], ["O", "4e", 0.0279, 0.5855, 0.6955], ["O", "4e", 0.097, 0.7166, 0.322], ["N", "4e", 0.1589, 0.194, 0.4897], ["N", "4e", 0.2079, 0.1083, 0.6017], ["N", "4e", 0.2514, 0, 0.19], ["N", "4e", 0.2556, 0.0256, 0.7053], ["N", "4e", 0.4406, 0.6699, 0.8135], ["H", "4e", 0.3149, 0.6891, 0.3602], ["H", "4e", 0.3744, 0.1419, 0.1368], ["H", "4e", 0.4547, 0.0118, 0.7481]], "relaxed_in": "r²SCAN+rVV10", "starting_structure": "a measured one from the Crystallography Open Database"}}, "ground_state": {"method": "r²SCAN+rVV10", "program": "dft", "energy_above_hull_meV_per_atom": 284, "magnetic_order": "none"}, "notes_on_the_results": {"notes": ["The layer changes its shape when it's freed, with atoms moving by up to 1.0 Å.", "Where the edges lie is less sure than the gap, since other valleys may come close.", "In HSE06, by the DFT code, at the same positions and without spin–orbit coupling, the layer's gap is 3.44 eV, direct or nearly so. The crystal's gap in HSE06 is 3.49 eV."]}, "run_times": {"this_property": ["r²SCAN+rVV10 single point, 10 runs (64 atoms): from 15 s (36 k-points) to 37 s (12 k-points, cell with vacuum) on 16 vCPUs (Intel Xeon), summing to 4.0 min.", "r²SCAN+rVV10 relaxation in a fixed cell, 7 runs (64 atoms): from 61 s (36 k-points, 13 steps) to 2.7 min (12 k-points, cell with vacuum, 20 steps) on 16 vCPUs (Intel Xeon), summing to 10 min.", "r²SCAN+rVV10 single point with band energies, 2 runs (64 atoms, 12 k-points, cell with vacuum): 49 s (bands at 10 k-points) and 63 s (bands at 36 k-points) on 16 vCPUs (Intel Xeon).", "HSE06 single point with band energies, 2 runs (64 atoms): 45 s (4 k-points, bands at 1 k-point, cell with vacuum) and 48 s (16 k-points, bands at 2 k-points) on 32 vCPUs (Intel Xeon).", "Together these used 5.2 vCPU-hours."]}}